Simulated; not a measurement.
{"material": "amorphous SiO₂/largely crystalline HfO₂ with an oxide layer of 50% Be and 50% Mg", "family": "dipole layers between amorphous silica and largely crystalline hafnia", "design": {"dopant": "Mg", "codopant": "Be", "share": 50}, "added_cations_1e14_per_cm2": {"Be": 3.63, "Mg": 3.63}, "method": "Learned potentials made this structure. NEP89 quenched the two films, and PET-MAD relaxed them, and then, with every mass set to 25 u, melted the middle of the stack at 5000 K, held it at 3200 K for 4.5 ps, cooled it to 1400 K in 9 ps and then to 100 K, and relaxed it. r²SCAN at 500 eV (PAW, Γ point, dipole correction) then relaxed it for up to 12 steps, towards 0.12 eV/Å. Atoms tagged 0 stayed where the potentials put them, and those tagged 2 moved as one body. The undoped stacks' and crystalline oxides' values were calculated beforehand in the DFT code, with the same PAW files. A threshold shift is the vacuum step of a blank, which is the same stack with a layer of HfO₂, less this stack's.", "check_against_measurements": "This method missed its check: for six elements, differences between mean shifts were 0.32 V off, where 0.25 was allowed and predicting no change gives 0.44. That supports a large change's direction, and not its size. The other quantities are unchecked. No measured shift was compared for Be.", "limits": "There is no silicon channel, gate metal or fixed charge, and the layer was put at the interface by hand. The potentials have no explicit long-range electrostatics. PET-MAD's energies favour large dipoles more than r²SCAN's do, so it probably exaggerates differences between layers. The slab's free faces can set its gap. The melt's height is fixed by an assumed volume for each oxide, which the added thickness mostly repeats.", "note": "This is one small glass. Its step scatters from glass to glass by 0.6 to 1.2 V, depending on the layer, so only the mean of many is a prediction. A state's shares are as the DFT code divides it among the atoms, and another division would give other shares.", "zero_of_the_shifts": "The blank only adds HfO₂ to HfO₂, which should shift nothing, yet its vacuum step lies 0.26 ± 0.05 V from that of the stack with no layer, for an unknown cause. So the zero of these shifts is unsure by about that much, and those from the blank were mostly more negative than the measured ones. This layer's mean shift is negative from the blank and positive from the stack with no layer, so the calculation doesn't show which way it moves a threshold.", "threshold_shift_of_all_cells_V": {"mean": -0.134, "standard_error": 0.073, "cells": 125, "mean_from_the_stack_with_no_layer": 0.137}, "r2SCAN": {"vacuum_step_hafnia_less_silica_eV": -1.634, "slab_gap_eV": 4.252, "highest_filled_state_shares": {"O": 0.94, "Si": 0.03, "Hf": 0.01, "Mg": 0.0, "Be": 0.02}, "lowest_empty_state_shares": {"O": 0.46, "Si": 0.01, "Hf": 0.47, "Mg": 0.05, "Be": 0.01}, "threshold_shift_V": -0.006, "largest_force_left_eV_per_angstrom": 0.266, "dopants": {"Be": {"effective_coordination_number": 3.16, "oxygen_bond_angstrom": 1.565, "share_of_its_oxygens_on_Si": 0.62, "share_of_its_oxygens_on_Hf": 0.46}, "Mg": {"effective_coordination_number": 3.99, "oxygen_bond_angstrom": 2.021, "share_of_its_oxygens_on_Si": 0.64, "share_of_its_oxygens_on_Hf": 0.57}}, "Si_O_Si_bridges": 40, "oxygens_on_one_Si": 16, "O_O_bonds": 0}, "HSE06_on_that_structure": {"vacuum_step_hafnia_less_silica_eV": -1.724, "slab_gap_eV": 5.373}, "structure_from_the_learned_potentials": {"cell_angstrom": [10.5, 10.5, 27.0], "elements": "O O Si O Si O Si O O O O Si O Si O O Si O O O O O O Si O O O O Si O O O Si Si Si O O Si O O Si O Si O O Si Si O O Si O Si Si O Si Si O O O O O O O O O O O Si O O Si Si O O Hf Hf O O O Hf Hf O O O O Hf Hf O Hf O Hf Hf O O O O O O O Hf Hf O O O O O O O O O Hf Hf O O O Hf Hf O O Hf O Hf O O O O Hf O Hf Hf O Hf Hf O O O O O Hf O Hf O O O O O O Mg Be O O Mg O O Be O Be Mg Be Mg", "tags": "0000110011101101010100000011000010000101101100111010111101000110010010101112212211121221222121112122111121111221121212222122211122211222121212211111111111111111", "positions_angstrom": [[2.664, 7.051, 7.226], [5.564, 3.476, 7.697], [6.219, 0.589, 6.727], [2.446, 10.055, 8.637], [4.247, 4.157, 11.468], [9.294, 1.333, 9.509], [6.163, 3.412, 6.196], [1.375, 8.033, 5.193], [9.792, 8.537, 16.33], [6.764, 6.633, 9.834], [0.422, 7.493, 11.837], [8.824, 4.387, 7.015], [5.613, 8.043, 11.793], [7.994, 3.296, 11.551], [7.292, 1.156, 7.839], [0.53, 5.268, 10.321], [5.41, 6.345, 5.703], [4.188, 7.093, 9.585], [6.736, 7.254, 5.394], [0.408, 9.772, 10.069], [0.376, 8.959, 7.444], [8.032, 5.595, 7.694], [9.531, 3.603, 8.255], [0.558, 3.048, 8.277], [3.46, 4.846, 8.275], [6.916, 9.828, 5.992], [8.484, 1.828, 12.347], [7.15, 0.342, 10.59], [0.179, 8.973, 5.846], [4.008, 6.889, 5.009], [3.392, 2.081, 8.297], [5.607, 4.732, 5.379], [1.212, 3.972, 10.972], [7.649, 8.38, 6.185], [3.836, 6.4, 8.153], [9.908, 4.815, 5.874], [5.872, 1.86, 5.73], [0.232, 6.973, 13.384], [5.21, 6.528, 7.302], [1.39, 7.562, 9.418], [1.415, 0.879, 15.142], [7.77, 8.082, 7.795], [5.4, 6.878, 10.676], [9.309, 7.051, 9.658], [9.162, 8.438, 5.547], [3.307, 0.58, 7.675], [7.976, 6.816, 8.779], [1.245, 7.853, 14.45], [5.021, 5.57, 11.561], [0.934, 4.253, 5.768], [2.495, 0.525, 13.975], [4.21, 3.451, 8.561], [7.719, 1.392, 9.421], [7.816, 9.835, 13.135], [1.178, 9.067, 8.854], [7.3, 0.622, 12.211], [0.987, 2.714, 5.147], [4.662, 3.367, 10.119], [1.383, 4.032, 7.298], [1.86, 5.415, 5.135], [4.829, 0.07, 7.423], [1.151, 2.854, 9.765], [7.418, 2.875, 10.094], [2.594, 0.757, 6.22], [7.766, 3.491, 6.215], [0.768, 3.155, 12.314], [0.278, 0.039, 5.34], [2.464, 6.873, 5.606], [4.246, 3.225, 12.812], [0.528, 1.597, 7.528], [0.263, 6.854, 10.353], [1.073, 1.298, 5.999], [6.29, 3.266, 14.719], [6.259, 6.59, 14.36], [8.493, 5.207, 17.889], [2.239, 8.64, 21.57], [0.769, 8.643, 20.177], [9.734, 10.419, 18.366], [8.74, 8.651, 19.97], [2.241, 1.638, 21.57], [8.531, 8.81, 17.797], [2.04, 0.592, 16.623], [9.922, 6.931, 18.341], [1.094, 10.392, 21.991], [6.911, 8.654, 15.892], [2.24, 5.136, 21.568], [10.157, 3.39, 20.454], [4.801, 1.639, 16.337], [7.494, 5.142, 21.554], [3.538, 6.889, 21.94], [4.903, 6.891, 20.464], [3.355, 1.624, 17.851], [3.537, 10.39, 21.945], [7.341, 3.266, 17.901], [1.784, 5.28, 16.309], [2.245, 7.185, 17.843], [8.74, 1.641, 19.972], [4.409, 8.46, 16.839], [0.772, 5.139, 20.171], [4.901, 10.39, 20.467], [3.175, 5.173, 17.824], [5.997, 1.207, 12.898], [7.303, 0.107, 17.429], [4.604, 5.156, 16.386], [3.486, 8.644, 19.984], [7.169, 5.141, 16.24], [9.832, 5.358, 16.416], [4.532, 3.387, 18.312], [9.518, 2.14, 16.212], [6.016, 8.642, 20.171], [4.904, 3.39, 20.464], [7.458, 4.828, 14.157], [9.897, 3.5, 18.326], [6.018, 1.639, 20.178], [2.688, 4.498, 11.293], [10.159, 6.891, 20.453], [5.874, 6.894, 16.574], [8.791, 6.894, 21.922], [6.347, 10.389, 21.989], [7.493, 8.642, 21.556], [8.744, 5.143, 19.969], [6.32, 8.437, 13.61], [1.093, 3.391, 21.991], [8.789, 10.394, 21.933], [3.49, 1.638, 19.984], [4.596, 0.04, 18.316], [0.642, 6.988, 16.633], [2.074, 3.275, 17.769], [7.495, 1.64, 21.56], [10.155, 10.394, 20.457], [3.538, 3.386, 21.94], [5.475, 10.124, 16.481], [8.651, 1.624, 17.881], [6.018, 5.142, 20.17], [6.348, 3.394, 21.985], [1.096, 6.888, 21.986], [4.663, 6.698, 18.391], [8.788, 3.392, 21.925], [0.494, 3.649, 16.518], [3.49, 5.137, 19.984], [5.791, 3.489, 16.648], [0.772, 1.642, 20.175], [6.349, 6.893, 21.984], [7.368, 7.013, 17.94], [9.066, 4.439, 11.784], [9.186, 3.889, 14.231], [1.311, 2.535, 14.962], [9.523, 1.978, 14.204], [10.163, 4.309, 12.996], [4.815, 9.364, 14.437], [9.196, 7.311, 13.836], [2.87, 9.127, 14.184], [10.49, 0.282, 14.603], [6.738, 3.799, 12.467], [5.722, 2.699, 13.257], [0.609, 5.44, 13.458], [10.388, 0.583, 9.954], [9.427, 9.152, 14.493], [3.599, 7.966, 18.181], [2.456, 2.527, 13.298]]}, "structure_after_r2SCAN": {"cell_angstrom": [10.5, 10.5, 27.0], "elements": "O O Si O Si O Si O O O O Si O Si O O Si O O O O O O Si O O O O Si O O O Si Si Si O O Si O O Si O Si O O Si Si O O Si O Si Si O Si Si O O O O O O O O O O O Si O O Si Si O O Hf Hf O O O Hf Hf O O O O Hf Hf O Hf O Hf Hf O O O O O O O Hf Hf O O O O O O O O O Hf Hf O O O Hf Hf O O Hf O Hf O O O O Hf O Hf Hf O Hf Hf O O O O O Hf O Hf O O O O O O Mg Be O O Mg O O Be O Be Mg Be Mg", "tags": "0000110011101101010100000011000010000101101100111010111101000110010010101112212211121221222121112122111121111221121212222122211122211222121212211111111111111111", "positions_angstrom": [[2.664, 7.051, 7.226], [5.564, 3.476, 7.697], [6.219, 0.589, 6.727], [2.446, 10.055, 8.637], [4.074, 4.204, 11.452], [9.158, 1.37, 9.625], [6.163, 3.412, 6.196], [1.375, 8.033, 5.193], [8.772, 8.488, 16.035], [6.677, 6.607, 9.796], [0.175, 7.5, 11.82], [8.824, 4.387, 7.015], [5.435, 8.089, 11.662], [7.781, 3.261, 11.513], [7.292, 1.156, 7.839], [0.382, 5.276, 10.294], [5.41, 6.345, 5.703], [4.104, 7.132, 9.558], [6.736, 7.254, 5.394], [0.382, 9.803, 10.047], [0.376, 8.959, 7.444], [8.032, 5.595, 7.694], [9.531, 3.603, 8.255], [0.558, 3.048, 8.277], [3.46, 4.846, 8.275], [6.916, 9.828, 5.992], [8.131, 1.728, 12.249], [6.905, 0.282, 10.468], [0.179, 8.973, 5.846], [4.008, 6.889, 5.009], [3.392, 2.081, 8.297], [5.607, 4.732, 5.379], [1.13, 4.01, 10.942], [7.649, 8.38, 6.185], [3.836, 6.4, 8.153], [9.908, 4.815, 5.874], [5.872, 1.86, 5.73], [-0.202, 6.843, 13.261], [5.21, 6.528, 7.302], [1.323, 7.574, 9.449], [0.796, 0.759, 14.991], [7.77, 8.082, 7.795], [5.308, 6.866, 10.62], [9.21, 7.092, 9.656], [9.162, 8.438, 5.547], [3.307, 0.58, 7.675], [7.909, 6.808, 8.766], [0.533, 7.826, 14.45], [4.926, 5.579, 11.523], [0.934, 4.253, 5.768], [2.007, 0.352, 13.999], [4.21, 3.451, 8.561], [7.59, 1.391, 9.424], [7.391, 9.778, 13.06], [1.168, 9.08, 8.857], [6.935, 0.559, 12.08], [0.987, 2.714, 5.147], [4.545, 3.369, 10.148], [1.383, 4.032, 7.298], [1.86, 5.415, 5.135], [4.829, 0.07, 7.423], [1.156, 2.883, 9.75], [7.183, 2.846, 10.065], [2.594, 0.757, 6.22], [7.766, 3.491, 6.215], [0.74, 3.141, 12.258], [0.278, 0.039, 5.34], [2.464, 6.873, 5.606], [4.007, 3.268, 12.8], [0.528, 1.597, 7.528], [0.155, 6.86, 10.321], [1.073, 1.298, 5.999], [5.995, 3.176, 14.687], [5.871, 6.555, 14.2], [7.525, 5.178, 17.678], [1.217, 8.626, 21.297], [-0.254, 8.629, 19.903], [8.72, 10.375, 18.107], [7.717, 8.637, 19.696], [1.219, 1.624, 21.296], [7.504, 8.8, 17.492], [1.201, 0.424, 16.533], [8.942, 6.823, 18.051], [0.071, 10.378, 21.717], [5.974, 8.601, 15.915], [1.218, 5.122, 21.294], [9.134, 3.376, 20.181], [3.856, 1.668, 16.023], [6.471, 5.128, 21.281], [2.516, 6.875, 21.666], [3.881, 6.877, 20.191], [2.416, 1.629, 17.615], [2.514, 10.376, 21.672], [6.37, 3.215, 17.668], [0.706, 5.236, 16.119], [1.245, 7.163, 17.547], [7.718, 1.627, 19.699], [3.284, 8.481, 16.344], [-0.251, 5.125, 19.898], [3.878, 10.376, 20.193], [2.182, 5.115, 17.533], [5.663, 1.221, 12.752], [6.339, 0.178, 17.108], [3.611, 5.109, 16.075], [2.463, 8.63, 19.711], [6.139, 5.152, 16.167], [8.654, 5.314, 15.984], [3.591, 3.396, 18.052], [8.703, 1.942, 15.992], [4.993, 8.628, 19.897], [3.882, 3.376, 20.19], [7.186, 4.867, 14.302], [8.936, 3.525, 18.007], [4.995, 1.625, 19.904], [2.568, 4.675, 11.205], [9.136, 6.877, 20.179], [4.951, 6.844, 16.386], [7.768, 6.88, 21.649], [5.325, 10.375, 21.715], [6.47, 8.628, 21.282], [7.721, 5.129, 19.696], [5.849, 8.428, 13.527], [0.071, 3.377, 21.717], [7.766, 10.38, 21.659], [2.467, 1.624, 19.71], [3.668, -0.008, 18.025], [-0.361, 6.958, 16.364], [1.135, 3.236, 17.487], [6.472, 1.626, 21.287], [9.133, 10.38, 20.184], [2.515, 3.372, 21.666], [4.543, 10.17, 16.209], [7.695, 1.598, 17.619], [4.995, 5.128, 19.896], [5.326, 3.38, 21.712], [0.073, 6.874, 21.712], [3.663, 6.765, 18.061], [7.766, 3.378, 21.652], [-0.483, 3.573, 16.138], [2.467, 5.123, 19.71], [4.873, 3.465, 16.369], [-0.251, 1.628, 19.902], [5.327, 6.879, 21.71], [6.383, 6.974, 17.804], [9.0, 4.228, 11.638], [8.966, 3.716, 14.13], [0.756, 2.407, 14.878], [8.842, 1.755, 14.065], [9.992, 4.127, 12.889], [4.269, 9.348, 14.189], [8.711, 7.068, 13.629], [2.332, 8.91, 14.396], [9.929, 0.174, 14.363], [6.612, 3.846, 12.505], [5.495, 2.716, 13.192], [0.306, 5.364, 13.364], [10.254, 0.557, 9.887], [9.014, 9.013, 14.142], [2.577, 7.944, 17.726], [2.22, 2.349, 13.328]]}, "run_times": ["melt and quench of 2 cells with the learned potential PET-MAD, 64 runs (160 atoms): 2,148 to 7,943 s each on 4 vCPUs (AMD EPYC, Intel Xeon).", "r²SCAN relaxation, 126 runs (160 atoms): 101 to 791 s each on 16 vCPUs (AMD EPYC, Intel Xeon).", "HSE06 single point, 4 runs (160 atoms): 426 to 880 s each on 16 vCPUs (AMD EPYC, Intel Xeon)."]}